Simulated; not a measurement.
{"formula": "TiVMoGa", "space_group": "F-43m", "property": "orbital make-up of the electronic states", "method": {"name": "r²SCAN, with Löwdin's projections of the states", "program": "our DFT code", "known_error": "In our tests on 61 crystals, our DFT code and VASP agreed within 0.05 eV on a centre and 1 point on a share nine times in ten, but another choice of orbitals often changes a share by 10 to 60% of itself, and typically moves a centre by 0.1 eV, or by 0.3 for an early metal's d and 0.7 for a metal's p."}, "notes": ["Our DFT code projects the states on free atoms' orbitals, made orthogonal by Löwdin's method, and our own script averages over energy, so counts and shares are approximate.", "A shell's centre is the mean energy of the middle 80% of its filled states, over all its element's atoms, and its marks are the means around their 10% and 90% points. Its count includes its share of the bonds, so a formally empty shell has one too.", "Energies are from the Fermi level, and states are counted down to −17 eV. A shell may have gaps between its marks, so its centre is a mean and needn't be a level. Weight in a distant band can pull a mark far out, and the centre too.", "Densities of states are of both spins, and are converged to about 5%, except beside narrow peaks and in dips. Those at the Fermi level are averaged over about 0.1 eV, so beside a steep edge they take in its tail.", "The rest of the states lies in shells that aren't named, such as most elements' outer s, or in no orbital, as between the atoms. Most metals' empty p shells aren't projected on, so their neighbours' counts and shares take in part of that weight.", "The remaining notes are on the crystal's structure and ground state.", "r²SCAN can give a metal moments that are too large, or that the real one lacks, and can choose the wrong order."], "structure": {"cell": {"a": 6.194}, "sites": [["Ti", "4a", 0, 0, 0], ["V", "4b", 0.5, 0.5, 0.5], ["Mo", "4c", 0.25, 0.25, 0.25], ["Ga", "4d", 0.75, 0.75, 0.75]], "relaxed_in": "r²SCAN", "starting_structure": "a calculated one from the Alexandria database"}, "values": {"filled_shells": {"Ti 3d": {"electrons_per_atom": 2.9, "centre_eV": -2.02, "lower_mark_eV": -4.5, "upper_mark_eV": -0.5}, "V 3d": {"electrons_per_atom": 3.9, "centre_eV": -1.82, "lower_mark_eV": -3.8, "upper_mark_eV": -0.6}, "Mo 4d": {"electrons_per_atom": 5.4, "centre_eV": -2.36, "lower_mark_eV": -4.3, "upper_mark_eV": -1.3}, "Ga 4s": {"electrons_per_atom": 1.1, "centre_eV": -7.55, "lower_mark_eV": -8.5, "upper_mark_eV": -4.7}, "Ga 4p": {"electrons_per_atom": 2.6, "centre_eV": -3.13, "lower_mark_eV": -4.8, "upper_mark_eV": -1.2}}, "states_at_the_fermi_level_per_eV_per_atom": 0.42, "mean_states_per_eV_per_atom_in_ranges_from_the_fermi_level": {"−1.5 to 0 eV": 0.64, "−0.3 to 0 eV": 0.37, "0 to 0.3 eV": 0.45, "0 to 1.5 eV": 0.98}, "shares_at_the_fermi_level_percent": {"Ti 3d": 44, "V 3d": 30, "Mo 4d": 14, "Ga 4p": 4, "Ga 4s": 2, "the rest": 6}, "states_at_the_fermi_level_per_eV_per_atom_of_its_element": {"Ti 3d": 0.73, "V 3d": 0.5, "Mo 4d": 0.23, "Ga 4s": 0.036, "Ga 4p": 0.06}}, "ground_state": {"method": "r²SCAN", "program": "our DFT code", "energy_above_hull_meV_per_atom": 62, "magnetic_order": "ferrimagnetic"}, "notes_on_the_results": {"notes": ["Within 1.5 eV of the Fermi level the density of states, per eV and atom and averaged over about 0.1 eV, is highest (1.54) at +0.55 eV. Within 1.5 eV of the Fermi level it is lowest (0.33) at −0.35 eV."]}, "run_times": {"this_property": ["Our DFT code, r²SCAN single point with density of states (4 atoms, 10×10×10 k-mesh, 18×18×18 k-mesh for the density of states, spin-polarised): 52 s on 4 vCPUs (AMD EPYC)."]}}